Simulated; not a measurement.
{"material": "P6₃/mmc Ti₂AlC(0001) on P4/nmm ZrSiS(001)", "family": "joints between two conductors", "design": {"substrate": "ZrSiS", "film": "Ti2AlC", "fit": 1}, "method": "One abrupt interface between two stoichiometric slabs in vacuum, at 0 K, with the film strained to the substrate. Indices are on the axes of each space group's standard setting. Each crystal was relaxed beforehand in r²SCAN+rVV10 in VASP. The learned potential PET-MAD ranked its faces and endings, and with D3 chose the arrangement, and but for magnetic metals and some other magnets set the film's thinning and inner displacements and each slab's far face, which DFT holds as they are. r²SCAN+rVV10 in our DFT code (PAW, 480 eV, dipole correction) relaxed up to 6 Å on each side of the interface, and the same atoms of each slab alone, for up to three pairs of endings. The values are those of the pair with the highest work of separation less the cost of its two cuts, which is the potential's less what the bare slabs gain in DFT.", "check_against_measurements": {"summary": "The works were compared with published values for 30 pairs. The 6 pairs of solid elements, whose values rest on estimated surface energies, were 0.27 J/m² off (root mean square), but the 24 of a metal on a carbide, nitride or boride, mostly measured as liquid drops and then raised by 28% (the median by which the solid metals' calculated surface energies exceed their liquids' measured surface tensions), were 1.3 J/m² too high on average, and their differences hardly beat predicting none (1.15 against 1.26 J/m²). The work functions of 41 faces, nearly all of elements, were 0.31 eV off, and 0.11 eV too low on average. Works between other compounds, and the distance, are unchecked. About a fifth of the library was added after this comparison: most of its magnets, ordered alloys and semimetals, every crystal of over 24 atoms, and those with Pr, Nd or a noble gas.", "properties": {"work of separation": {"bar": "missed, with an error in a change of 1.18 J/m², against a bar of 0.45 and 1.44 for predicting no change", "least_change_taken_as_resolved": "1.45 J/m²"}, "contact potential": {"bar": "missed, with an error in a change of 0.41 eV, against a bar of 0.30 and 0.82 for predicting no change", "least_change_taken_as_resolved": "0.45 eV"}}}, "warnings": ["Nothing tests how far the two crystals would react in time, or whether this interface could be grown. Other faces, endings or oxygen contents can give very different values."], "caution": "Some of these results are doubtful; see the notes after them.", "substrate": {"formula": "ZrSiS", "space_group": "P4/nmm", "lattice_lengths_A": [3.544, 3.544, 8.116], "face": "(001)", "cells_in_the_ending": 1, "outer_planes_before_relaxing": "S, Zr at 0.9 Å", "on_the_relaxed_bare_face": "each element's outermost atom lies at a depth of 0.0 Å for S, 1.0 Å for Zr and 3.1 Å for Si", "bare_work_function_eV": 4.8}, "film": {"formula": "Ti2AlC", "space_group": "P6_3/mmc", "lattice_lengths_A": [3.052, 3.052, 13.682], "face": "(0001)", "cells_in_the_ending": 1, "outer_planes_before_relaxing": "Ti, C at 1.1 Å, Ti at 2.3 Å", "on_the_relaxed_bare_face": "each element's outermost atom lies at a depth of 0.0 Å for Ti, 1.1 Å for C and 4.5 Å for Al", "note": "The lattice lengths are the unstrained crystal's, and the bare levels the strained film's.", "bare_work_function_eV": 4.78}, "fit": "15 cells of Ti₂AlC(0001) on 10 of ZrSiS(001), with [25-70] along [130], in 125.6 Å² and 240 atoms; the film is strained by +3.9% and −0.1% in the plane and −0.9% along its normal", "values": {"work_of_separation_J_per_m2": 3.0, "shortest_distance_across_A": 2.33, "contact_potential_eV": -0.02}, "standard_errors": {}, "definitions": {"work_of_separation_J_per_m2": "The energy to part the interface into two relaxed slabs, with the film still strained.", "shortest_distance_across_A": "The shortest distance between an atom of the substrate and one of the film.", "contact_potential_eV": "The film's work function less the substrate's, on the bare faces that join."}, "search": ["the learned potential PET-MAD, with D3's dispersion, relaxed 32 placings of 2 pairs of endings, and has a work of separation of 3.32 J/m² for this one", "ZrSiS ends, before relaxing and in one cell of its face, in S, Zr at 0.9 Å", "Ti₂AlC ends, before relaxing and in one cell of its face, in Ti, C at 1.1 Å, Ti at 2.3 Å"], "other_endings": [], "bonding": "shortest distance across 2.33 Å (Ti–S, the film's atom first); contacts within 1.17 times their covalent radii and 0.7 Å of both atoms' shortest: Ti–S 18.3 per nm² at 2.33–2.99 Å, Ti–Zr 1.6 per nm² at 3.23–3.28 Å", "structure": {"cell_A": [[3.544, 10.631, 0.0], [-10.631, 3.544, 0.0], [0.0, 0.0, 40.96]], "symbols": "S Zr Si Si Zr S S Zr Si Si Zr S S Zr Si Si Zr S S Zr Si Si Zr S S Zr Si Si Zr S S Zr Si Si Zr S S Zr Si Si Zr S S Zr Si Si Zr S S Zr Si Si Zr S S Zr Si Si Zr S S Zr Si Si Zr S S Zr Si Si Zr S S Zr Si Si Zr S S Zr Si Si Zr S S Zr Si Si Zr S S Zr Si Si Zr S S Zr Si Si Zr S S Zr Si Si Zr S S Zr Si Si Zr S S Zr Si Si Zr S Al Ti C Ti Al Ti C Ti Al Ti C Ti Al Ti C Ti Al Ti C Ti Al Ti C Ti Al Ti C Ti Al Ti C Ti Al Ti C Ti Al Ti C Ti Al Ti C Ti Al Ti C Ti Al Ti C Ti Al Ti C Ti Al Ti C Ti Al Ti C Ti Al Ti C Ti Al Ti C Ti Al Ti C Ti Al Ti C Ti Al Ti C Ti Al Ti C Ti Al Ti C Ti Al Ti C Ti Al Ti C Ti Al Ti C Ti Al Ti C Ti Al Ti C Ti Al Ti C Ti Al Ti C Ti", "substrate_atoms": 120, "positions_from_the_learned_potential_A": [[-5.31, 3.55, 6.69], [-7.09, 5.32, 7.64], [-7.09, 3.54, 9.8], [-5.32, 5.32, 9.8], [-5.32, 3.54, 11.96], [-7.09, 5.32, 12.85], [-5.32, 3.54, 14.83], [-7.09, 5.32, 15.71], [-7.08, 3.55, 17.87], [-5.3, 5.32, 17.89], [-5.31, 3.52, 20.0], [-6.92, 5.35, 21.1], [-5.31, 7.09, 6.69], [-7.09, 8.86, 7.64], [-7.09, 7.09, 9.8], [-5.32, 8.86, 9.8], [-5.32, 7.09, 11.96], [-7.09, 8.86, 12.85], [-5.32, 7.09, 14.83], [-7.09, 8.86, 15.71], [-7.07, 7.09, 17.89], [-5.32, 8.87, 17.89], [-5.26, 7.12, 20.05], [-7.12, 8.85, 21.07], [-5.31, 10.63, 6.69], [-7.09, 12.41, 7.64], [-7.09, 10.63, 9.8], [-5.32, 12.4, 9.8], [-5.32, 10.63, 11.96], [-7.09, 12.4, 12.85], [-5.32, 10.63, 14.83], [-7.09, 12.4, 15.71], [-7.11, 10.63, 17.89], [-5.33, 12.4, 17.88], [-5.37, 10.65, 20.02], [-7.22, 12.39, 21.04], [-1.77, 3.55, 6.69], [-3.54, 5.32, 7.64], [-3.55, 3.54, 9.8], [-1.77, 5.32, 9.8], [-1.77, 3.54, 11.96], [-3.54, 5.32, 12.85], [-1.77, 3.54, 14.83], [-3.54, 5.32, 15.71], [-3.54, 3.55, 17.86], [-1.77, 5.31, 17.89], [-1.76, 3.5, 19.98], [-3.48, 5.29, 21.14], [-1.77, 7.09, 6.69], [-3.54, 8.86, 7.64], [-3.55, 7.09, 9.8], [-1.77, 8.86, 9.8], [-1.77, 7.09, 11.96], [-3.54, 8.86, 12.85], [-1.77, 7.09, 14.83], [-3.54, 8.86, 15.71], [-3.53, 7.09, 17.9], [-1.78, 8.86, 17.89], [-1.77, 7.09, 20.06], [-3.5, 8.95, 21.11], [-1.77, 10.63, 6.69], [-3.54, 12.41, 7.64], [-3.55, 10.63, 9.8], [-1.77, 12.4, 9.8], [-1.77, 10.63, 11.96], [-3.54, 12.4, 12.85], [-1.77, 10.63, 14.83], [-3.54, 12.4, 15.71], [-3.56, 10.63, 17.87], [-5.32, 1.78, 17.85], [-1.78, 10.68, 19.99], [-3.59, 12.4, 20.85], [-8.86, 3.55, 6.69], [0.0, 1.77, 7.64], [-0.0, 0.0, 9.8], [-8.86, 5.32, 9.8], [-8.86, 3.54, 11.96], [-0.0, 1.77, 12.85], [-8.86, 3.54, 14.83], [-0.0, 1.77, 15.71], [-7.09, 14.17, 17.87], [-8.84, 5.31, 17.88], [-8.86, 3.54, 20.01], [0.06, 1.77, 20.86], [-8.86, 7.09, 6.69], [0.0, 5.32, 7.64], [-0.0, 3.54, 9.8], [-8.86, 8.86, 9.8], [-8.86, 7.09, 11.96], [-0.0, 5.32, 12.85], [-8.86, 7.09, 14.83], [-0.0, 5.32, 15.71], [0.01, 3.54, 17.87], [1.77, 5.31, 17.89], [-8.81, 7.06, 20.01], [-0.07, 5.21, 21.15], [1.77, 7.09, 6.69], [0.0, 8.86, 7.64], [-0.0, 7.09, 9.8], [1.77, 8.86, 9.8], [1.77, 7.09, 11.96], [-0.0, 8.86, 12.85], [1.77, 7.09, 14.83], [-0.0, 8.86, 15.71], [-0.01, 7.08, 17.9], [1.76, 8.85, 17.89], [1.71, 7.06, 20.05], [-0.05, 8.9, 21.1], [1.77, 10.63, 6.69], [-3.54, 1.77, 7.64], [-0.0, 10.63, 9.8], [-1.77, 1.77, 9.8], [1.77, 10.63, 11.96], [-3.54, 1.77, 12.85], [1.77, 10.63, 14.83], [-3.54, 1.77, 15.71], [-0.0, 10.62, 17.86], [-1.76, 1.77, 17.85], [1.77, 10.66, 20.0], [-3.54, 1.77, 20.75], [-4.79, 8.21, 34.27], [-6.39, 7.41, 32.06], [-6.32, 9.22, 30.92], [-4.82, 8.19, 29.78], [-6.41, 7.4, 27.55], [-4.83, 8.16, 25.32], [-6.29, 9.2, 24.19], [-6.47, 7.4, 23.04], [-1.72, 7.97, 34.27], [-3.32, 7.17, 32.06], [-3.24, 8.98, 30.92], [-1.75, 7.96, 29.78], [-3.34, 7.16, 27.55], [-1.74, 7.94, 25.31], [-3.23, 8.96, 24.23], [-3.35, 7.18, 23.01], [1.35, 7.73, 34.27], [-0.25, 6.94, 32.06], [-0.17, 8.75, 30.92], [1.32, 7.72, 29.78], [-0.27, 6.93, 27.55], [1.34, 7.71, 25.32], [-0.15, 8.74, 24.22], [-0.2, 6.98, 23.01], [-6.45, 5.61, 34.27], [-8.04, 4.81, 32.06], [-7.97, 6.62, 30.92], [-6.47, 5.59, 29.78], [-8.06, 4.8, 27.55], [-6.49, 5.6, 25.33], [-8.01, 6.63, 24.19], [-8.1, 4.82, 23.13], [-3.38, 5.37, 34.27], [-4.97, 4.57, 32.06], [-4.9, 6.38, 30.92], [-3.4, 5.36, 29.78], [-4.99, 4.57, 27.55], [-3.41, 5.36, 25.29], [-4.93, 6.4, 24.15], [-5.03, 4.63, 23.04], [-0.31, 5.13, 34.27], [-1.9, 4.34, 32.06], [-1.83, 6.15, 30.92], [-0.33, 5.12, 29.78], [-1.92, 4.33, 27.55], [-0.33, 5.15, 25.31], [-1.82, 6.18, 24.14], [-1.91, 4.43, 23.03], [-7.87, 8.44, 34.27], [1.17, 4.1, 32.06], [1.24, 5.91, 30.92], [-7.89, 8.43, 29.78], [1.15, 4.09, 27.55], [-7.89, 8.44, 25.32], [1.28, 5.95, 24.15], [1.13, 4.16, 23.1], [-8.1, 3.01, 34.27], [-6.15, 12.84, 32.06], [-9.62, 4.02, 30.92], [-8.13, 3.0, 29.78], [-6.17, 12.83, 27.55], [-8.13, 2.99, 25.35], [-9.65, 4.02, 24.22], [-6.1, 12.82, 23.13], [-5.03, 2.77, 34.27], [-3.08, 12.61, 32.06], [-6.55, 3.78, 30.92], [-5.06, 2.76, 29.78], [-3.1, 12.6, 27.55], [-5.05, 2.77, 25.31], [-6.57, 3.8, 24.18], [-3.05, 12.6, 23.12], [-1.96, 2.54, 34.27], [-3.56, 1.74, 32.06], [-3.48, 3.55, 30.92], [-1.99, 2.52, 29.78], [-3.57, 1.73, 27.55], [-2.01, 2.55, 25.31], [-3.5, 3.57, 24.12], [-3.55, 1.73, 23.08], [-9.52, 5.84, 34.27], [-0.48, 1.5, 32.06], [-0.41, 3.31, 30.92], [-9.55, 5.83, 29.78], [-0.5, 1.49, 27.55], [-9.57, 5.85, 25.34], [-0.43, 3.34, 24.16], [-0.51, 1.49, 23.13], [-3.14, 10.8, 34.27], [-4.74, 10.01, 32.06], [-4.66, 11.82, 30.92], [-3.17, 10.79, 29.78], [-4.76, 10.0, 27.55], [-3.14, 10.77, 25.34], [-4.62, 11.79, 24.2], [-4.69, 9.96, 23.12], [-0.07, 10.57, 34.27], [-1.67, 9.77, 32.06], [-1.59, 11.58, 30.92], [-0.1, 10.56, 29.78], [-1.68, 9.76, 27.55], [-0.09, 10.55, 25.32], [-1.57, 11.54, 24.17], [-1.65, 9.68, 23.06], [3.0, 10.33, 34.27], [1.41, 9.54, 32.06], [-2.06, 0.71, 30.92], [2.98, 10.32, 29.78], [1.39, 9.53, 27.55], [2.97, 10.32, 25.35], [-2.07, 0.69, 24.19], [1.46, 9.48, 23.06], [-6.21, 11.04, 34.27], [-7.81, 10.24, 32.06], [-7.73, 12.05, 30.92], [-6.24, 11.03, 29.78], [-7.83, 10.24, 27.55], [-6.22, 11.01, 25.34], [-7.69, 12.06, 24.23], [-7.71, 10.29, 23.05]], "relaxed_positions_A": [[-5.31, 3.55, 6.69], [-7.09, 5.32, 7.64], [-7.09, 3.54, 9.8], [-5.32, 5.32, 9.8], [-5.32, 3.54, 11.96], [-7.09, 5.32, 12.85], [-5.32, 3.54, 14.83], [-7.09, 5.32, 15.71], [-7.08, 3.55, 17.89], [-5.3, 5.32, 17.92], [-5.3, 3.5, 20.03], [-6.9, 5.32, 21.15], [-5.31, 7.09, 6.69], [-7.09, 8.86, 7.64], [-7.09, 7.09, 9.8], [-5.32, 8.86, 9.8], [-5.32, 7.09, 11.96], [-7.09, 8.86, 12.85], [-5.32, 7.09, 14.83], [-7.09, 8.86, 15.71], [-7.06, 7.09, 17.92], [-5.32, 8.87, 17.92], [-5.26, 7.12, 20.09], [-7.13, 8.84, 21.15], [-5.31, 10.63, 6.69], [-7.09, 12.41, 7.64], [-7.09, 10.63, 9.8], [-5.32, 12.4, 9.8], [-5.32, 10.63, 11.96], [-7.09, 12.4, 12.85], [-5.32, 10.63, 14.83], [-7.09, 12.4, 15.71], [-7.12, 10.63, 17.92], [-5.33, 12.41, 17.89], [-5.39, 10.66, 20.05], [-7.23, 12.43, 21.1], [-1.77, 3.55, 6.69], [-3.54, 5.32, 7.64], [-3.55, 3.54, 9.8], [-1.77, 5.32, 9.8], [-1.77, 3.54, 11.96], [-3.54, 5.32, 12.85], [-1.77, 3.54, 14.83], [-3.54, 5.32, 15.71], [-3.54, 3.55, 17.88], [-1.77, 5.31, 17.92], [-1.76, 3.48, 20.03], [-3.46, 5.26, 21.2], [-1.77, 7.09, 6.69], [-3.54, 8.86, 7.64], [-3.55, 7.09, 9.8], [-1.77, 8.86, 9.8], [-1.77, 7.09, 11.96], [-3.54, 8.86, 12.85], [-1.77, 7.09, 14.83], [-3.54, 8.86, 15.71], [-3.53, 7.09, 17.93], [-1.78, 8.86, 17.91], [-1.78, 7.11, 20.11], [-3.53, 8.98, 21.17], [-1.77, 10.63, 6.69], [-3.54, 12.41, 7.64], [-3.55, 10.63, 9.8], [-1.77, 12.4, 9.8], [-1.77, 10.63, 11.96], [-3.54, 12.4, 12.85], [-1.77, 10.63, 14.83], [-3.54, 12.4, 15.71], [-3.57, 10.63, 17.89], [-5.32, 1.78, 17.86], [-1.79, 10.68, 19.99], [-3.59, 12.39, 20.89], [-8.86, 3.55, 6.69], [0.0, 1.77, 7.64], [-0.0, 0.0, 9.8], [-8.86, 5.32, 9.8], [-8.86, 3.54, 11.96], [0.0, 1.77, 12.85], [-8.86, 3.54, 14.83], [0.0, 1.77, 15.71], [-7.09, 14.17, 17.89], [-8.84, 5.31, 17.9], [-8.85, 3.53, 20.03], [0.07, 1.76, 20.91], [-8.86, 7.09, 6.69], [0.0, 5.32, 7.64], [-0.0, 3.54, 9.8], [-8.86, 8.86, 9.8], [-8.86, 7.09, 11.96], [0.0, 5.32, 12.85], [-8.86, 7.09, 14.83], [0.0, 5.32, 15.71], [0.02, 3.55, 17.9], [1.77, 5.31, 17.92], [-8.81, 7.05, 20.05], [-0.04, 5.2, 21.21], [1.77, 7.09, 6.69], [0.0, 8.86, 7.64], [-0.0, 7.09, 9.8], [1.77, 8.86, 9.8], [1.77, 7.09, 11.96], [0.0, 8.86, 12.85], [1.77, 7.09, 14.83], [0.0, 8.86, 15.71], [-0.02, 7.08, 17.93], [1.76, 8.85, 17.91], [1.7, 7.08, 20.09], [-0.07, 8.95, 21.16], [1.77, 10.63, 6.69], [-3.54, 1.77, 7.64], [-0.0, 10.63, 9.8], [-1.77, 1.77, 9.8], [1.77, 10.63, 11.96], [-3.54, 1.77, 12.85], [1.77, 10.63, 14.83], [-3.54, 1.77, 15.71], [-0.01, 10.62, 17.87], [-1.76, 1.77, 17.86], [1.77, 10.67, 20.0], [-3.54, 1.75, 20.81], [-4.81, 8.2, 34.35], [-6.4, 7.4, 32.13], [-6.33, 9.21, 30.99], [-4.83, 8.19, 29.85], [-6.42, 7.4, 27.63], [-4.82, 8.16, 25.38], [-6.29, 9.2, 24.26], [-6.46, 7.39, 23.12], [-1.73, 7.96, 34.35], [-3.33, 7.17, 32.13], [-3.26, 8.98, 30.99], [-1.76, 7.95, 29.85], [-3.35, 7.16, 27.63], [-1.73, 7.94, 25.36], [-3.23, 8.96, 24.29], [-3.35, 7.18, 23.06], [1.34, 7.73, 34.35], [-0.26, 6.93, 32.13], [-0.18, 8.74, 30.99], [1.31, 7.72, 29.85], [-0.28, 6.92, 27.63], [1.34, 7.71, 25.37], [-0.15, 8.74, 24.27], [-0.19, 6.97, 23.06], [-6.46, 5.6, 34.35], [-8.06, 4.8, 32.13], [-7.98, 6.61, 30.99], [-6.49, 5.59, 29.85], [-8.07, 4.8, 27.63], [-6.49, 5.6, 25.39], [-8.0, 6.63, 24.27], [-8.11, 4.84, 23.18], [-3.39, 5.36, 34.35], [-4.99, 4.57, 32.13], [-4.91, 6.38, 30.99], [-3.42, 5.35, 29.85], [-5.0, 4.56, 27.63], [-3.41, 5.37, 25.36], [-4.92, 6.39, 24.22], [-5.03, 4.64, 23.1], [-0.32, 5.13, 34.35], [-1.91, 4.33, 32.13], [-1.84, 6.14, 30.99], [-0.34, 5.12, 29.85], [-1.93, 4.32, 27.63], [-0.32, 5.15, 25.38], [-1.82, 6.17, 24.2], [-1.9, 4.43, 23.1], [-7.88, 8.44, 34.35], [1.16, 4.1, 32.13], [1.23, 5.91, 30.99], [-7.9, 8.42, 29.85], [1.14, 4.09, 27.63], [-7.88, 8.44, 25.39], [1.28, 5.94, 24.22], [1.16, 4.16, 23.17], [-8.11, 3.0, 34.35], [-6.17, 12.84, 32.13], [-9.63, 4.02, 30.99], [-8.14, 2.99, 29.85], [-6.18, 12.83, 27.63], [-8.13, 3.0, 25.4], [-9.65, 4.02, 24.26], [-6.09, 12.81, 23.18], [-5.04, 2.77, 34.35], [-3.1, 12.6, 32.13], [-6.56, 3.78, 30.99], [-5.07, 2.75, 29.85], [-3.11, 12.59, 27.63], [-5.05, 2.78, 25.36], [-6.58, 3.81, 24.23], [-3.05, 12.62, 23.16], [-1.97, 2.53, 34.35], [-3.57, 1.73, 32.13], [-3.49, 3.54, 30.99], [-2.0, 2.52, 29.85], [-3.59, 1.73, 27.63], [-2.0, 2.56, 25.37], [-3.49, 3.59, 24.19], [-3.55, 1.76, 23.13], [-9.53, 5.84, 34.35], [-0.5, 1.5, 32.13], [-0.42, 3.31, 30.99], [-9.56, 5.83, 29.85], [-0.51, 1.49, 27.63], [-9.57, 5.85, 25.4], [-0.43, 3.34, 24.22], [-0.51, 1.51, 23.17], [-3.15, 10.8, 34.35], [-4.75, 10.0, 32.13], [-4.67, 11.81, 30.99], [-3.18, 10.79, 29.85], [-4.77, 9.99, 27.63], [-3.13, 10.78, 25.38], [-4.61, 11.79, 24.26], [-4.71, 9.96, 23.17], [-0.08, 10.56, 34.35], [-1.68, 9.77, 32.13], [-1.6, 11.58, 30.99], [-0.11, 10.55, 29.85], [-1.7, 9.76, 27.63], [-0.09, 10.55, 25.36], [-1.57, 11.55, 24.21], [-1.66, 9.67, 23.11], [2.99, 10.33, 34.35], [1.39, 9.53, 32.13], [-2.07, 0.71, 30.99], [2.96, 10.31, 29.85], [1.38, 9.52, 27.63], [2.97, 10.32, 25.39], [-2.08, 0.7, 24.23], [1.47, 9.46, 23.11], [-6.22, 11.04, 34.35], [-7.82, 10.24, 32.13], [-7.74, 12.05, 30.99], [-6.25, 11.02, 29.85], [-7.84, 10.23, 27.63], [-6.21, 11.01, 25.41], [-7.69, 12.05, 24.29], [-7.71, 10.29, 23.13]], "largest_force_eV_per_A": 0.02}, "notes_on_the_results": {"warnings": ["ZrSiS has few states at its Fermi level, which its faces, strain or doping can therefore move, and it's calculated without spin–orbit coupling."]}, "run_times": ["structure search with the learned potential PET-MAD and D3 (240 atoms): 192 s on 16 vCPUs (Intel Xeon).", "r²SCAN+rVV10 relaxation of a slab in our DFT code, 3 runs (120 to 240 atoms): 73 to 547 s each on 16 vCPUs (AMD EPYC, Intel Xeon).", "r²SCAN+rVV10 single point of a slab in our DFT code (240 atoms): 552 s on 60 vCPUs (AMD EPYC).", "r²SCAN+rVV10 single point of a slab in our DFT code, 2 runs (120 atoms): 125 to 165 s each on 16 vCPUs (AMD EPYC)."]}